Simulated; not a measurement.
{"formula": "NaRhO2", "space_group": "R-3m", "property": "point defect", "of": {"defect": "Ho on Na's site"}, "method": {"name": "r²SCAN supercell at one k-point, searched from several starting structures in PBEsol, relaxed in VASP, given its energies by single points in our DFT code, corrected for its size, and set against HSE06's band edges, with the 4f electrons of Ho held in the core, as many as Ho³⁺ has", "program": "VASP 6.6.1 for the supercells' structures, with our DFT code for their energies, our DFT code for the band edges and the permittivity, and pydefect 0.10.1 for the correction", "known_error": "This sort of defect wasn't checked systematically, but donors' levels deeper than 0.1 eV were 0.4 eV from measured ones on average, and anion vacancies' 0.6 eV; any level at which the 4f shell of Ho gains or loses an electron is missing, and so is any charge that needs one; formation energies were 0.5 eV off for Schottky and Frenkel pairs, nearly all in halides, and a like calculation of neutral oxygen vacancies was 0.8 eV off. All those tests but the oxygen vacancies' had VASP's energies for the supercells, and not our DFT code's. The cells weren't relaxed again in our DFT code, which would usually change the energies only slightly. A capture's relaxation and emission peak are more sensitive to that."}, "notes": ["Charges from +2 to 0 were calculated, in a supercell of 80 atoms whose images lie 10.3 Å apart. There, at one mean-value k-point, away from Γ, VASP relaxed nine defect structures with PBEsol, and then, with r²SCAN, the best at each charge that the defect held. A relaxation stops, often at its first step in the second functional, once it is predicted to gain under 4 meV more in the first or 8 meV in the second, and that gain is counted. One that runs out of steps may have up to 50 meV left. The size correction (after Kumagai and Oba) uses a static permittivity of 6.0 to 11.0 by axis.", "The 4f electrons of Ho are held in the core, so any band edge, level or trapping that they would bring is left out.", "Only the nearest neighbours are listed, so longer bonds may be left out. In such a compound of Rh, HSE06's gap may be too wide as well as too narrow, and the levels' depths err with it. The edges' error also passes into the formation energies of charged states, and of those with a shallow or localised carrier.", "The remaining notes are on the crystal's structure and ground state.", "In our tests on compounds of Rh, Ir, Pd, Pt or Au with oxygen or a halogen, the gap in r²SCAN was typically 30 to 50% narrower than HSE06's, which may itself be too wide."], "caution": "Some of these results are doubtful; see the notes after them.", "values": {"host_band_gap_eV": 3.22, "stable_charges": [2, 1, 0], "further_charges_may_be_stable": true, "transition_levels": [{"charges": "+2/+1", "above_valence_band_eV": 2.02, "below_conduction_band_eV": 1.2, "kind": "electron localised at the defect"}, {"charges": "+1/0", "above_valence_band_eV": null, "below_conduction_band_eV": null}], "formation_energy_with_fermi_level_at_valence_band_top_eV": {"+2": -0.46, "+1": 1.56, "0": null}, "formation_energy_with_fermi_level_in_mid_gap_eV": 2.75, "growth_for_these_energies": {"favours_the_defect": "most", "chemical_potentials_from_elements_at_0_K_eV": {"Ho": -7.3, "Na": -1.98}, "in_equilibrium_with": ["elemental Rh", "solid Ho₂O₃ from the Materials Project", "solid HoRhO₃ from the Materials Project"]}, "unpaired_electrons_outside_4f_shells": {"+2": 0, "+1": 1}, "capture_of_a_carrier": {"charge_before": 1, "captures": "hole", "zero_phonon_line_eV": 2.02, "relaxation_energy_eV": 0.83, "mean_phonon_energy_meV": 50, "huang_rhys_factor": 16.5, "classical_barrier_to_nonradiative_capture_eV": 0.43, "emission_peak_if_radiative_eV": 1.19, "emission_width_at_300_K_eV": 0.55}}, "structure": {"cell": {"a": 3.116, "c": 15.318}, "sites": [["Na", "3a", 0, 0, 0], ["Rh", "3b", 0, 0, 0.5], ["O", "6c", 0, 0, 0.2337]], "relaxed_in": "r²SCAN", "starting_structure": "a measured one from the Crystallography Open Database"}, "ground_state": {"method": "r²SCAN", "program": "our DFT code", "energy_above_hull_meV_per_atom": 0, "magnetic_order": "none"}, "notes_on_the_results": {"notes": ["Aligned by the mean electrostatic potential, HSE06's valence-band top lies 1.01 eV below r²SCAN's, and its conduction-band bottom 0.52 eV above r²SCAN's, whose gap is 1.69 eV with the supercell's settings. Unless it is said below, a deep level stays put while those edges move, so its depth changes by that edge's shift.", "The formation energies and levels are from single points in our DFT code with r²SCAN, at the same k-point, on the structures that VASP relaxed: the perfect cell's and the defect's at a charge of +2, and also as the trapped electron distorts it. The elements' energies are our DFT code's too, as the chemical potentials are. The structures, the spins, the orbitals that decide which states count, the band masses and the relaxation that follows a capture are VASP's. So are r²SCAN's own gap and band edges above, and the energy by which the perfect crystal traps a carrier, which therefore compares only roughly with the energies here. Our DFT code holds the 4f electrons of Ho in the core too, with an f projector that was set by agreement with VASP.", "At the level (+2/+1) the electron is localised on a single Rh (one with 6 O neighbours). Its energy is taken from the orbital that it fills, in the distorted cell with that orbital empty, since r²SCAN would spread it out, and moves with the conduction-band bottom from r²SCAN to HSE06. The level (+1/0) isn't given: a further electron may well be held like the one before it, but this method can't show how deeply. It isn't known whether the defect can turn negative.", "At a charge of +2, it has 6 O at 2.28 Å, where Na had 6 O at 2.36 Å. At a charge of +1 the defect has the localised electron. 62% of its orbital is on one Rh, with 21% in all on two O nearby. The Rh's 6 bonds to O, of 2.04 to 2.12 Å, lengthen by between 0.01 and 0.22 Å.", "At a charge of +1 the defect can capture a hole from the valence-band top, which frees 2.02 eV. The atoms then move, by 2.1 amu^½ Å in mass-weighted distance, and give 0.83 eV to phonons, so the emission peaks at 1.19 eV. Of that relaxation, 0.17 eV is the correction for the cell's size, mostly for the ions' polarisation beyond it. The motion and its forces are only those within the cell. By the forces that set off that motion, the phonons' mean energy is 50 meV, and so the Huang–Rhys factor is 17. That makes the band 0.48 eV wide at half its height in the cold, and 0.55 eV at 300 K. The two states' parabolas cross 0.43 eV up, which is the classical barrier to capture without light. Any error in HSE06's gap passes into these energies. Stiff modes rule the phonons' mean energy, so the Huang–Rhys factor is a lower bound. This isn't the light of a transition within Ho's own d or f shells, which wasn't calculated. In our tests in GaN, this method's emission peaks were 0.15 to 0.9 eV too low.", "By this method an electron also traps itself in the perfect crystal, by 0.19 eV, so no more than the rest of its depth binds it to the defect.", "These numbers aren't settled, and are only for information. With the Fermi level at the valence-band top, the formation energy came out at 4.63 eV or less at a charge of 0. A bound isn't a run's energy, but that of the next charge with a weakly bound carrier added.", "O₂ is taken as no richer than at 1000 K and 1 bar, and all else is at 0 K. With the Fermi level less than 0.23 eV above the valence-band top its energy is below zero, so it would form until it had pushed the Fermi level back."]}, "run_times": {"this_property": ["Our DFT code, r²SCAN single point (4 atoms, 256 k-points): 4 s on 4 vCPUs (Intel Xeon).", "Our DFT code, HSE06 single point with band energies (4 atoms, 256 k-points, bands at 3 k-points): 19 s on 16 vCPUs (Intel Xeon).", "Our DFT code, r²SCAN single point with band energies (4 atoms, 500 k-points, bands at 4 k-points): 5 s on 4 vCPUs (Intel Xeon).", "Our DFT code, r²SCAN DFPT Γ-point phonons, permittivity and Born charges with their ground state (4 atoms, 432 k-points, further k-points of its own for the field's response): 22 s on 4 vCPUs (AMD EPYC).", "pydefect, finite-size charge corrections, 10 runs: 2 to 4 s each on 4 vCPUs (AMD EPYC), summing to 29 s.", "Our DFT code, r²SCAN single point, 2 runs (80 atoms, 1 k-point, charged cell): 6 to 7 s each on 16 vCPUs (Intel Xeon).", "Our DFT code, r²SCAN single point (80 atoms, 1 k-point): 43 s on 4 vCPUs (Intel Xeon).", "Our DFT code, r²SCAN single point with band energies (4 atoms, 500 k-points, bands at 30 k-points): 31 s on 4 vCPUs (Intel Xeon).", "Its runs, timed or not, include those on the perfect crystal, and any on an element, but not those behind its hull of competing phases."]}}